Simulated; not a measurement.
{"formula": "Sm2Tc2O7", "space_group": "Fd-3m", "property": "band gap and magnetic moments under pressure", "method": {"name": "r²SCAN, from cells of slightly less and more volume with the shape and atoms relaxed, at 0 K", "program": "our DFT code", "known_error": "In our tests of r²SCAN on nine mostly stiff crystals without moments, the gap's dE/d ln V was on average 1.0 eV from the measured one and its dE/dP 7 meV per GPa, though a soft crystal's error per GPa can be many times that, and those tests say nothing of a magnet's slopes; none of those tests used our PAW files with 4f in the core."}, "notes": ["With 4f held in the core, the band edges are those of the other electrons, and the real crystal may have a 4f level between them.", "The remaining notes are on the crystal's structure and ground state.", "Sm is calculated as trivalent, with its 4f electrons held in the core, so their moment and levels are left out. Its PAW file is pslibrary's, regenerated with an added f projector that was set by agreement with VASP.", "Sm's empty 4f level may really lie below the conduction band, and narrow the gap.", "r²SCAN can choose the wrong magnetic order, or give one to a crystal that really has none."], "caution": "The crystal's structure or ground state is in some doubt; see the notes after the results.", "structure": {"origin_choice": 2, "cell": {"a": 10.357}, "sites": [["Sm", "16c", 0, 0, 0], ["Tc", "16d", 0.5, 0.5, 0.5], ["O", "8a", 0.125, 0.125, 0.125], ["O", "48f", 0.4174, 0.125, 0.125]], "relaxed_in": "r²SCAN", "starting_structure": "a calculated one from the Materials Project"}, "values": {"gap_slope_with_pressure_meV_per_GPa": -6.8, "gap_slope_with_log_volume_eV": 1.38, "least_direct_gap_slope_with_log_volume_eV": 1.73, "log_moment_slope_with_log_volume": 0.23, "hydrostatic_bulk_modulus_GPa": 202}, "ground_state": {"method": "r²SCAN", "program": "our DFT code", "energy_above_hull_meV_per_atom": 0, "band_gap_eV": 1.49, "magnetic_order_without_4f_moments": "antiferromagnetic"}, "notes_on_the_results": {"notes": ["With 2% less and more volume (steps of 0.02 in ln V), and the shape and atoms relaxed, in the same magnetic order, the pressure changes by +4.21 and −3.86 GPa, which is a bulk modulus of 202 GPa.", "The r²SCAN gap changes by −28 meV when squeezed and by +27 meV when stretched, so dE/d ln V is 1.38 eV and dE/dP is −6.8 meV per GPa.", "The least direct gap changes by −36 meV when squeezed and by +33 meV when stretched, so its dE/d ln V is 1.73 eV and its dE/dP is −8.6 meV per GPa.", "The integral of the spin density's size, which is 0.49 μB per atom, changes by −0.48% when squeezed and by +0.46% when stretched, so d ln m/d ln V is 0.23.", "The remaining notes are on the crystal's structure and ground state.", "In its magnetic order, a distortion shifts atoms by up to 0.02 Å, which is averaged out in the structure that is given.", "Without a U, the gap in r²SCAN of a compound with moments on an open d shell can be several times too narrow."]}, "run_times": {"this_property": ["Our DFT code, r²SCAN relaxation in a fixed cell, 5 runs (44 atoms, 72 k-points, spin-polarised): from 45 s (2 steps) to 82 s (5 steps) on 16 vCPUs (AMD EPYC), summing to 5.0 min.", "Our DFT code, r²SCAN single point with band energies, 3 runs (44 atoms, 72 k-points, bands at 21 k-points, spin-polarised): 40 to 47 s each on 16 vCPUs (AMD EPYC), summing to 2.2 min.", "Together these used 1.9 vCPU-hours."]}}